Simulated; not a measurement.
{"title": "The residual resistivity of CuAl2 (θ phase) with Co on sites of Cu, 11.9 for each 100 of all its sites, which is 36% of its Cu sites", "composition, at.%": {"Cu": 21.4, "Al": 66.7, "Co": 11.9}, "the perfect crystal": "CuAl2 (θ phase), I4/mcm (140)", "series": ["The residual resistivity of CuAl2 (θ phase) with Co on sites of Cu", "The residual resistivity of CuAl2 (θ phase) with defects, about 12 for each 100 of all the crystal's sites", "The residual resistivity of aluminides with Co on sites of the other element, about 12 for each 100 of all the crystal's sites"], "method": "The Kubo–Greenwood formula, summed by our own script on the levels and velocities of plane-wave PAW DFT in VASP 6.6.1, in r²SCAN, PBEsol and LDA, all on structures that PBEsol relaxed at 400 eV on 2×2×2 k-points. Each method has one self-consistent run on each cell, on 8 other inequivalent k-points, at 400 eV, with a Gaussian smearing of 0.1 eV and the PBE PAW datasets Al, Co and Cu. These cells have no spin, since PBEsol, begun with parallel moments, had kept none over 0.15 μB by the end of its relaxation, though its iterations can lose weak ones. A periodic cell conducts perfectly by itself, so each one's conductivity, as a mean over directions, was summed with an added scattering rate η of 0.1 to 0.5 eV (a Lorentzian's half width), and fitted to 1/(ρ + aη) + cη. The result is the cells' mean ρ, and the extrapolation is our own. The atoms are at rest, so it leaves out phonons, as well as grain boundaries, surfaces, spin–orbit coupling and localisation beyond the cell.", "structures found by": "Three supercells of different shapes each had 70 Cu and 140 Al sites. In each, 25 random Cu atoms were replaced by Co. Each cell was shaken and relaxed on the learned potential PET-MAD, and PBEsol then relaxed its atoms and its cell. The disorder is frozen in, and wasn't annealed. We didn't calculate whether the crystal would hold so much, or would hold it in this form, so a real film may instead have other defects, clusters or a second phase.", "our tests": "We compared about 680 of our results with about 3 defects for each 100 sites, in PBEsol, with the dilute limit by another method and program, which they needn't match exactly. In hosts with ample carriers, about 530 defects with no spin gave a median of 0.99 times that limit, with four fifths between 0.78 and 1.22 times, and all between 0.3 and 2.5. Another 70 weak scatterers, whose limit is under 5 µΩ·cm, gave 0.8 to 2.3 times, and 34 that were run with spin 0.2 to 1.9. In semimetals and other hosts with few carriers, 46 gave 0.1 to 3.3 times. That leaves out the cases that we call unresolved and ten whose guests lay in another place, and no larger amount was compared. The functionals share these errors, so their spread is no bound on them.", "lab check": "This method narrowly passed its lab check on crystals. r²SCAN (or PBEsol, for three with moments) was off by a factor of 1.32 on average, where our limit for passing is 1.35, against the measured residual resistivities of 21 crystals with 2 to 26% of vacancies or solutes. It gave 0.6 to 1.3 times the measured value, but 3.5 times for one nitride whose perfect crystal is unstable. It put in the right order all ten pairs that differ only in amount, and whose measured values differ by over 20%. None had interstitials or exchanged atoms, and none was of NiAl, TiN, Ru, Mo, Rh or Ir.", "results": {"r²SCAN": {"the residual resistivity, in µΩ·cm": 22.9, "the same from each cell alone, µΩ·cm": [27.6, 17.3, 23.7], "the same from η of 0.2 to 0.6 eV, µΩ·cm": 25.0, "the same for the perfect crystal, which should give zero, µΩ·cm": 0.8, "states at the Fermi level, per eV and atom": 0.4, "the perfect crystal's states there": 0.29}, "PBEsol": {"the residual resistivity, in µΩ·cm": 21.6, "the same from each cell alone, µΩ·cm": [25.0, 16.8, 23.0], "the same from η of 0.2 to 0.6 eV, µΩ·cm": 23.7, "the same for the perfect crystal, which should give zero, µΩ·cm": 0.7, "states at the Fermi level, per eV and atom": 0.43, "the perfect crystal's states there": 0.31}, "LDA": {"the residual resistivity, in µΩ·cm": 21.1, "the same from each cell alone, µΩ·cm": [24.1, 16.5, 22.6], "the same from η of 0.2 to 0.6 eV, µΩ·cm": 23.1, "the same for the perfect crystal, which should give zero, µΩ·cm": 0.7, "states at the Fermi level, per eV and atom": 0.44, "the perfect crystal's states there": 0.31}}, "the methods' range, as % of their mean": 8, "the resistivity over the number of defects for each 100 of all the sites, µΩ·cm": {"r²SCAN": 1.9, "PBEsol": 1.8, "LDA": 1.8}, "each element's rough share of the states at the Fermi level within the atoms' spheres, in r²SCAN, %": {"Cu": 22, "Al": 30, "Co": 48}, "the relaxed cells, in PBEsol": {"density, g/cm³": 4.57, "the perfect crystal's density, g/cm³": 4.49, "swelling over the perfect crystal with as many sites, % by volume (unsure by 0.5 points or more)": -3.1, "the largest principal strain of any cell against the perfect crystal, at equal volumes, % (unsure by up to 2 points)": 0.4, "rms move of the atoms from their sites, Å": 0.09, "shortest and typical distance from an atom of the first element to the nearest of the second, Å": {"Co–Co": [2.37, 3.61], "Co–Cu": [2.36, 2.4], "Co–Al": [2.4, 2.44], "Cu–Cu": [2.32, 2.36], "Cu–Al": [2.45, 2.51], "Al–Al": [2.64, 2.72]}}, "the first cell": {"vectors, Å": [[-11.842, -5.911, 4.765], [-5.927, 11.839, -4.759], [-2.974, -8.942, -12.033]], "atoms, Å": [["Al", -16.86, -1.88, -9.6], ["Al", -15.73, -6.88, -7.31], ["Al", -15.77, -4.99, -9.62], ["Al", -16.86, -3.89, -7.3], ["Al", -13.88, 1.01, -11.96], ["Al", -12.77, -3.93, -9.67], ["Al", -12.79, -1.95, -11.97], ["Al", -13.85, -0.89, -9.67], ["Al", -4.9, -8.0, -9.63], ["Al", -9.89, -0.98, -12.04], ["Al", -9.81, 1.01, -14.39], ["Al", -10.95, 1.98, -11.94], ["Al", -13.78, -5.03, -7.23], ["Al", -12.76, -9.97, -4.89], ["Al", -12.73, -7.93, -7.25], ["Al", -13.69, -6.86, -4.9], ["Al", -10.95, -1.94, -9.66], ["Al", -9.86, -6.99, -7.23], ["Al", -9.8, -5.0, -9.67], ["Al", -10.93, -3.99, -7.24], ["Al", -7.96, 0.92, -11.99], ["Al", -6.85, -3.94, -9.62], ["Al", -6.93, -2.1, -12.1], ["Al", -7.86, -0.92, -9.59], ["Al", -7.96, -4.99, -7.27], ["Al", -12.92, 2.0, -9.63], ["Al", -7.02, -8.0, -7.23], ["Al", -8.01, -6.99, -4.83], ["Al", -4.97, -1.97, -9.63], ["Al", -3.91, -6.85, -7.18], ["Al", -3.92, -5.02, -9.64], ["Al", -4.92, -3.93, -7.2], ["Al", -10.87, -7.86, -4.83], ["Al", -15.89, -0.88, -7.19], ["Al", -15.87, 1.0, -9.58], ["Al", -16.84, 1.93, -7.2], ["Al", -13.92, 1.0, -7.23], ["Al", -12.79, -4.02, -4.85], ["Al", -12.8, -2.01, -7.23], ["Al", -13.83, -1.02, -4.74], ["Al", -10.9, 3.88, -9.57], ["Al", -9.85, -0.91, -7.24], ["Al", -9.9, 0.89, -9.65], ["Al", -10.92, 2.03, -7.17], ["Al", -1.91, -4.96, -7.17], ["Al", -6.8, 1.93, -9.57], ["Al", -18.66, -1.85, -7.15], ["Al", -7.9, 4.98, -9.56], ["Al", -10.88, -1.98, -4.77], ["Al", -9.9, -6.95, -2.48], ["Al", -9.94, -4.95, -4.82], ["Al", -10.8, -3.94, -2.46], ["Al", -7.77, 0.84, -7.22], ["Al", -6.98, -3.92, -4.84], ["Al", -6.79, -1.95, -7.25], ["Al", -7.83, -1.01, -4.83], ["Al", -16.78, -1.97, -4.81], ["Al", -3.97, -1.0, -7.19], ["Al", -15.75, -4.98, -4.81], ["Al", -4.93, 1.84, -7.25], ["Al", -4.9, -2.03, -4.83], ["Al", -9.82, 4.94, -7.2], ["Al", -3.87, -4.87, -4.83], ["Al", -4.92, -3.89, -2.45], ["Al", -13.77, -4.94, -2.52], ["Al", -18.82, 2.03, -4.83], ["Al", -12.85, -7.87, -2.45], ["Al", -2.06, -1.1, -4.81], ["Al", -16.75, 3.86, -4.7], ["Al", -15.73, -1.08, -2.43], ["Al", -15.8, 0.98, -4.74], ["Al", -16.77, 2.05, -2.37], ["Al", -8.01, -4.88, -2.45], ["Al", -12.85, 1.93, -4.68], ["Al", -12.91, 3.88, -7.24], ["Al", -13.85, 4.91, -4.68], ["Al", -13.87, 0.93, -2.43], ["Al", -12.91, -3.93, 0.05], ["Al", -12.84, -2.05, -2.48], ["Al", -13.93, -1.07, 0.06], ["Al", -10.95, 3.92, -4.78], ["Al", -9.86, -1.08, -2.44], ["Al", -9.9, 0.87, -4.75], ["Al", -10.94, 1.89, -2.43], ["Al", -7.98, 6.93, -7.15], ["Al", -6.82, 1.84, -4.83], ["Al", -6.84, 3.83, -7.13], ["Al", -7.94, 4.94, -4.81], ["Al", -10.86, -2.12, -0.06], ["Al", -15.79, 4.95, -2.35], ["Al", -9.79, -4.94, -0.08], ["Al", -10.91, -3.98, 2.4], ["Al", -7.88, 0.88, -2.46], ["Al", -6.89, -3.96, -0.06], ["Al", -7.0, -2.06, -2.47], ["Al", -7.9, -1.02, -0.02], ["Al", -4.94, 3.82, -4.72], ["Al", -3.97, -1.04, -2.49], ["Al", -3.97, 0.9, -4.74], ["Al", -4.97, 1.91, -2.47], ["Al", -2.02, 0.92, -2.34], ["Al", -6.84, 7.93, -4.76], ["Al", -1.01, -1.99, -2.37], ["Al", -1.88, -0.85, 0.03], ["Al", -13.79, 6.82, -2.43], ["Al", -12.79, 1.99, 0.02], ["Al", -12.8, 3.91, -2.44], ["Al", -16.84, -3.94, -12.01], ["Al", -5.0, -1.97, 0.08], ["Al", -9.9, 4.98, -2.46], ["Al", -9.9, 6.82, -4.75], ["Al", -10.95, 7.87, -2.44], ["Al", -13.88, -5.04, -12.05], ["Al", -12.81, -9.89, -9.67], ["Al", -9.83, 0.9, -0.02], ["Al", -13.88, -6.92, -9.69], ["Al", -7.9, 6.84, -2.33], ["Al", -6.84, 1.93, 0.0], ["Al", -6.84, 3.93, -2.32], ["Al", -10.9, -3.91, -12.09], ["Al", -16.88, 4.06, 0.03], ["Al", -3.95, 4.91, -2.36], ["Al", -15.73, 0.94, 0.01], ["Al", -8.03, -1.05, -14.37], ["Al", -10.8, -8.07, -9.66], ["Al", -15.82, -0.96, -11.99], ["Al", -9.76, -10.84, -9.63], ["Al", -10.82, -9.9, -7.22], ["Al", -8.02, -4.97, -12.03], ["Al", -7.0, -9.79, -9.63], ["Al", -3.98, 0.88, 0.06], ["Al", -8.02, -7.04, -9.63], ["Al", -16.86, -8.02, -9.64], ["Al", -3.86, -7.02, -12.02], ["Al", -12.86, -2.09, 2.38], ["Al", -4.98, -3.98, -12.01], ["Al", -13.8, -10.95, -7.25], ["Al", -18.74, -3.88, -9.66], ["Al", -18.8, -2.05, -12.0], ["Al", -19.68, -0.96, -9.65], ["Co", -11.87, 0.01, -10.82], ["Co", -11.8, -5.94, -6.1], ["Co", -8.94, -8.9, -5.99], ["Co", -14.86, 2.93, -8.36], ["Co", -17.8, 0.02, -8.4], ["Co", -17.75, 0.04, -5.9], ["Co", -14.81, -3.01, -3.65], ["Co", -11.83, -5.94, -3.6], ["Co", -8.91, -2.98, -3.7], ["Co", -5.87, -0.05, -8.48], ["Co", -5.87, -0.06, -6.0], ["Co", -2.96, -2.97, -6.08], ["Co", -2.95, -2.99, -3.57], ["Co", -14.83, 2.93, -3.54], ["Co", -3.0, 2.9, -3.55], ["Co", -11.85, -0.06, -3.59], ["Co", -11.84, -5.91, 3.53], ["Co", -8.88, -2.97, -1.2], ["Co", -5.93, -0.09, -3.6], ["Co", -11.85, 5.9, -3.61], ["Co", -8.91, -3.02, -13.22], ["Co", -11.84, -11.87, -6.12], ["Co", -8.92, -8.95, -10.89], ["Co", -8.91, -8.93, -8.41], ["Co", -8.87, 2.95, -15.52], ["Cu", -17.8, -5.94, -8.47], ["Cu", -5.9, -0.03, -10.89], ["Cu", -14.83, -2.99, -10.81], ["Cu", -14.8, -2.95, -8.44], ["Cu", -11.89, 0.02, -13.24], ["Cu", -14.8, -8.88, -6.07], ["Cu", -14.77, -8.9, -3.71], ["Cu", -11.83, -5.98, -8.52], ["Cu", -8.89, -2.94, -10.8], ["Cu", -8.92, -2.96, -8.45], ["Cu", -5.93, -5.98, -8.42], ["Cu", -5.97, -5.95, -6.02], ["Cu", -14.82, -2.97, -6.06], ["Cu", -11.88, 0.03, -8.39], ["Cu", -11.9, 0.0, -6.02], ["Cu", -8.85, 2.94, -10.76], ["Cu", -8.86, 2.9, -8.38], ["Cu", -11.85, -5.93, -1.19], ["Cu", -8.91, -2.94, -6.09], ["Cu", -5.94, -5.93, -3.64], ["Cu", -11.89, 5.88, -6.04], ["Cu", -5.95, 5.91, -8.29], ["Cu", -5.9, 5.88, -5.96], ["Cu", -14.81, 2.95, -5.95], ["Cu", -14.82, -3.04, -1.23], ["Cu", -11.91, -0.08, -1.19], ["Cu", -8.89, 2.88, -5.98], ["Cu", -8.85, 2.92, -3.6], ["Cu", -11.85, -5.94, 1.14], ["Cu", -8.88, -2.99, 1.21], ["Cu", -5.91, -0.06, -1.24], ["Cu", -8.92, 8.89, -5.89], ["Cu", -8.85, 8.9, -3.54], ["Cu", -14.78, 2.96, -1.15], ["Cu", -17.82, -5.97, -10.83], ["Cu", -11.83, 5.93, -1.16], ["Cu", -11.86, -0.05, 1.18], ["Cu", -14.8, -8.96, -8.46], ["Cu", -8.91, 2.92, -1.23], ["Cu", -11.83, -5.97, -10.88], ["Cu", -5.94, 5.9, -3.59], ["Cu", -11.82, -11.91, -8.5], ["Cu", -3.01, 2.9, -1.13], ["Cu", -5.97, -5.98, -10.81], ["Cu", -8.86, 2.98, -13.11]]}, "run_times": ["relaxations with the learned potential PET-MAD, and not DFT, 4 runs (210 atoms): 27 to 43 s each on 4 vCPUs (AMD EPYC, Intel Xeon).", "PBEsol test for moments, in VASP, 3 runs (210 atoms): 1,249 to 1,512 s each on 32 vCPUs (AMD EPYC, Intel Xeon).", "PBEsol relaxation, in VASP, 6 runs (210 atoms): 405 to 4,976 s each on 32 vCPUs (AMD EPYC, Intel Xeon).", "r²SCAN single point with optical matrix elements, in VASP, 6 runs (210 atoms): 1,344 to 5,006 s each on 32 vCPUs (AMD EPYC, Intel Xeon).", "PBEsol single point with optical matrix elements, in VASP, 6 runs (210 atoms): 1,406 to 5,296 s each on 32 vCPUs (AMD EPYC, Intel Xeon).", "LDA single point with optical matrix elements, in VASP, 6 runs (210 atoms): 1,073 to 2,287 s each on 32 vCPUs (AMD EPYC)."]}